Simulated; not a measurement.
{"formula": "CaBiCoO5", "space_group": "P2_1/c", "property": "dielectric response", "method": {"name": "r²SCAN+U (U = 2.3 eV on Co) finite displacements for the vibrations and the Born charges, by forces and Berry phases, and HSE06 perturbation theory for the electronic permittivity, at 0 K, in its magnetic order", "program": "dft", "known_error": "In our tests of this method on magnetic insulators in which HSE06 gave a value, most of them with a U, the electronic permittivity was typically 5% from the measured one (12 crystals, whose mean errors reached 10%), and the static one typically 7% (15, many measured at room temperature, whose mean errors reached 21%)."}, "notes": ["Perturbation theory here doesn't take r²SCAN with spin, so the electronic permittivity is HSE06's, on the same structure.", "The indices and the reflectance, at normal incidence, hold well below the gap and above the vibrations, and the polarisability is by Clausius and Mossotti's relation. A single permittivity is a mean over directions, and the single index and the reflectance follow from the mean electronic permittivity. The principal indices are listed lowest first, and the birefringence is their spread.", "Tensors have x along a and y in the plane of a and b, and a Born tensor is that of the atom at its site's listed position, with a row for each direction of the field. An element's sites are numbered in the structure's order.", "The listed frequencies are harmonic, at Γ and transverse, with each degenerate set given once. Stability away from Γ wasn't calculated.", "The values leave out spin–orbit coupling.", "The remaining notes are on the crystal's structure and ground state.", "In our tests on oxides, the gap in r²SCAN with a U missed measured ones by 0.5 eV on average, and was about as often too wide as too narrow.", "r²SCAN+U can choose the wrong magnetic order, or give one to a crystal that really has none."], "caution": "Some of these results are doubtful; see the notes after them.", "structure": {"cell": {"a": 5.816, "b": 10.404, "c": 8.397, "beta": 106.98}, "sites": [["Ca", "4e", 0.0304, 0.0987, 0.1808], ["Bi", "4e", 0.4901, 0.1017, 0.8465], ["Co", "4e", 0.3847, 0.6176, 0.0561], ["O", "4e", 0.2197, 0.7219, 0.5252], ["O", "4e", 0.2412, 0.5249, 0.1897], ["O", "4e", 0.2826, 0.044, 0.0129], ["O", "4e", 0.3434, 0.556, 0.845], ["O", "4e", 0.3393, 0.2173, 0.3257]], "relaxed_in": "r²SCAN+U (U = 2.3 eV on Co)", "starting_structure": "a calculated one from the Materials Project"}, "values": {"static_permittivity": 12.1, "electronic_permittivity": 4.22, "ionic_permittivity": 7.89, "refractive_index": 2.05, "principal_refractive_indices": [1.788, 2.134, 2.213], "birefringence": 0.425, "reflectance_below_the_gap": 0.119, "electronic_polarisability_Å3_per_formula_unit": 15.0, "static_permittivity_tensor": [[9.59, 0, -2.87], [0, 14.1, 0], [-2.87, 0, 12.6]], "electronic_permittivity_tensor": [[3.34, 0, -0.41], [0, 4.9, 0], [-0.41, 0, 4.41]], "born_charges_e": [{"site": "Ca", "mean": 2.67, "tensor": [[3.48, 0.07, 0.35], [-0.02, 2.09, 0.03], [0.37, -0.25, 2.43]]}, {"site": "Bi", "mean": 4.56, "tensor": [[2.99, -0.07, -1.05], [0.99, 5.17, 0.13], [-0.93, 0.28, 5.53]]}, {"site": "Co", "mean": 2.7, "tensor": [[1.88, -0.35, -0.63], [0.25, 3.16, -0.04], [-1.15, 0.71, 3.06]]}, {"site": "O1", "mean": -1.79, "tensor": [[-1.43, -0.48, -0.3], [-0.29, -2.32, -0.1], [-0.17, 0.03, -1.63]]}, {"site": "O2", "mean": -2.04, "tensor": [[-1.91, -0.11, 0.61], [0, -2.06, 0.82], [0.88, 0.8, -2.14]]}, {"site": "O3", "mean": -2.19, "tensor": [[-2.03, -0.13, 0.62], [-0.24, -1.99, 0.45], [0.43, 0.62, -2.56]]}, {"site": "O4", "mean": -2.19, "tensor": [[-1.43, 0.22, 0.74], [0.17, -1.79, -0.39], [0.91, -0.62, -3.34]]}, {"site": "O5", "mean": -1.72, "tensor": [[-1.56, -0.35, -0.35], [0.07, -2.24, 0.02], [-0.33, 0.23, -1.36]]}], "infrared_active_frequencies_cm-1": [38, 63, 95, 100, 108, 118, 132, 144, 156, 168, 170, 188, 190, 207, 217, 225, 227, 247, 248, 267, 286, 292, 302, 317, 329, 374, 375, 419, 424, 429, 449, 460, 468, 480, 484, 497, 525, 532, 561, 606, 607, 642, 648, 655, 669], "permittivity_that_each_adds": [0.01, 0.49, 0.38, 0.28, 0.4, 0.12, 0.1, 0.3, 0.28, 0.23, 0.3, 0.05, 0.0, 0.0, 0.26, 0.04, 0.07, 0.03, 0.2, 0.98, 0.73, 0.29, 0.0, 0.05, 0.04, 0.04, 0.0, 0.01, 0.07, 0.74, 0.36, 0.05, 0.02, 0.01, 0.36, 0.11, 0.17, 0.06, 0.03, 0.06, 0.09, 0.02, 0.05, 0.02, 0.0], "other_optical_frequencies_cm-1": [68, 77, 87, 92, 105, 108, 131, 131, 144, 156, 164, 167, 177, 184, 201, 213, 214, 218, 246, 262, 270, 277, 282, 291, 296, 310, 318, 331, 358, 366, 417, 421, 450, 465, 468, 486, 498, 501, 527, 530, 547, 591, 597, 599, 621, 635, 657, 662], "highest_polar_longitudinal_frequency_cm-1": 702}, "ground_state": {"method": "r²SCAN+U", "program": "dft", "energy_above_hull_meV_per_atom": 113, "magnetic_order": "antiferromagnetic", "kind_of_order_is_decided_in_this_method": false}, "notes_on_the_results": {"notes": ["Of the 7.89 that the ions add to the mean permittivity, 0.98 comes from the vibration at 267 cm⁻¹ (kinetic energy 43% O, 29% Ca and 24% Co), 0.74 from that at 429 cm⁻¹ (86% O) and 0.73 from that at 286 cm⁻¹ (64% O, 16% Ca and 11% Bi). The lowest vibration that adds 0.1 or more is at 63 cm⁻¹ (67% Bi and 24% O), and adds 0.49. The polar vibrations' mean frequency, weighted by what each adds and taken over inverse squares, is 153 cm⁻¹.", "The lowest optical vibration's kinetic energy is 58% Bi, 18% O and 16% Ca, and the highest one's 93% O.", "Where the gap without exact exchange is narrow or closed, as it is here, HSE06's electronic permittivity can be far off.", "The structure's symmetry forbids piezoelectricity.", "For comparison, the crystal was relaxed again and calculated wholly in PBEsol, with a U of 3.32 eV on Co. Its volume there is 0.3% smaller. Its gap on the k-mesh is then 0.88 eV. That gives a mean electronic permittivity of 5.54 and a static one of 14.1, with the lowest vibration at 38 cm⁻¹. That relaxation, and any run in PBEsol with phonons or Berry phases, count in this record's times, but not in its values."]}, "run_times": {"this_property": ["r²SCAN+U finite-difference Γ-point phonons with their ground state (32 atoms, 36 k-points, spin-polarised): 30 min on 16 vCPUs (AMD EPYC).", "r²SCAN+U single point with Berry-phase polarisation, 49 runs (32 atoms, 60 k-points, spin-polarised): 32 s to 3.7 min each on 16 vCPUs, summing to 41 min.", "HSE06 single point (32 atoms, 12 k-points, spin-polarised): 15 min on 16 vCPUs (Intel Xeon).", "HSE06 DFPT permittivity and Born charges with their ground state (32 atoms, 12 k-points, further k-points of its own for the field's response, spin-polarised): 8.2 min on 32 vCPUs (AMD EPYC).", "PBEsol+U single point, 4 runs (32 atoms, spin-polarised): from 7 s (20 k-points) to 29 s (96 k-points) on 16 vCPUs (AMD EPYC), summing to 72 s.", "PBEsol+U search for the lowest filling of the orbitals (32 atoms, 6 k-points, spin-polarised, light settings): 43 s on 4 vCPUs (AMD EPYC).", "PBEsol+U relaxation (32 atoms, 40 k-points, spin-polarised, 6 steps): 2.3 min on 16 vCPUs (Intel Xeon).", "PBEsol+U single point with band energies, 2 runs (32 atoms, 90 k-points, spin-polarised): 51 s (bands at 22 k-points) and 56 s (bands at 154 k-points) on 16 vCPUs.", "PBEsol+U DFPT Γ-point phonons, permittivity and Born charges with their ground state (32 atoms, 48 k-points, further k-points of its own for the field's response, spin-polarised): 36 min on 16 vCPUs (Intel Xeon).", "Together these used 38 vCPU-hours."]}}